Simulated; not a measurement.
{"formula": "BaAg4Zn2", "space_group": "I4/mmm", "property": "relaxed structure and formation energy", "method": {"name": "r²SCAN", "program": "dft", "known_error": "On alloys and other crystals with few anions or none in our tests, it missed measured formation enthalpies by 0.05 eV per atom and volumes by 1.5% on average. Its competing phases and elements may have used any of our builds. Put on one zero, their energies agreed within 0.13 meV per atom in nine of ten, but about one magnetic run in fifty ended in another state."}, "notes": ["A learned potential took the relaxation's first steps, and DFT finished it. No distortion of lower symmetry was looked for, except any that an order of spins or orbitals brings, so the crystal may be unstable against one.", "The hull is built from a list of measured and predicted phases of these elements, in the same method. Most of those were relaxed by a learned potential and then loosely by DFT, which in a few left the potential's cell as it was.", "In our tests the cohesive energies of 22 transition metals missed by 0.4 eV per atom on average, and a compound carries its elements' errors in proportion.", "The states at the Fermi level are averaged over about 0.1 eV.", "The formation energy is relative to bcc Ba, fcc Ag and hcp Zn.", "Our list of phases has no other structure of this formula, so none was compared."], "structure": {"cell": {"a": 7.21, "c": 5.464}, "sites": [["Ba", "2a", 0, 0, 0], ["Ag", "8h", 0.3061, 0.3061, 0], ["Zn", "4d", 0, 0.5, 0.25]], "relaxed_in": "r²SCAN", "before_relaxation": {"source": "a calculated one from the Alexandria database", "space_group": "I4/mmm", "cell": {"a": 7.304, "c": 5.535}, "sites": [["Ba", "2a", 0, 0, 0], ["Ag", "8h", 0.3058, 0.3058, 0], ["Zn", "4d", 0, 0.5, 0.25]]}}, "values": {"formation_energy_eV_per_atom": -0.107, "energy_above_hull_meV_per_atom": 86, "cohesive_energy_eV_per_atom": 2.46, "band_gap_eV": 0.0, "states_at_fermi_level_per_eV_per_atom": 0.3, "unenhanced_sommerfeld_coefficient_mJ_per_K2_per_mol_of_atoms": 0.71, "density_g_per_cm3": 8.18, "volume_Å3_per_atom": 20.29, "magnetic_order": "none", "dimensions_of_bonding": 3, "is_polar": false, "nearest_neighbours_Å": {"Zn–Zn": 2.73, "Ag–Ag": 2.8, "Ba–Ag": 3.12}, "neighbours": {"Ba": "12 Ag (4 at 3.12 and 8 at 3.37 Å)", "Ag": "4 Ag (2 at 2.80 and 2 at 2.96 Å), 4 Zn at 2.95 Å and 3 Ba (1 at 3.12 and 2 at 3.37 Å)", "Zn": "2 Zn at 2.73 Å and 8 Ag at 2.95 Å"}, "shortest_distances_of_other_pairs_Å": {"Ba–Zn": 3.86}, "lowest_mixture_of_other_formulas": [{"formula": "BaAg3Zn2", "space_group": "Cmcm", "share_of_atoms": 0.75, "formation_energy_eV_per_atom": -0.225, "structure_is_from": "OQMD"}, {"formula": "BaAg13", "space_group": "Fm-3c", "share_of_atoms": 0.194, "formation_energy_eV_per_atom": -0.075, "structure_is_by_analogy": true}, {"formula": "BaAg4Zn9", "space_group": "I4/mcm", "share_of_atoms": 0.056, "formation_energy_eV_per_atom": -0.174, "structure_is_from": "Alexandria"}], "energy_above_that_mixture_meV_per_atom": 86}, "notes_on_the_results": {"notes": ["No lower state came from starting with parallel spins.", "Its electrons could fill whole bands, but these overlap the next by at least 1.43 eV."]}, "run_times": {"relaxation_and_ground_state": ["The learned potential PET-MAD, first guess at the structure, which DFT may not use (7 atoms): 13 s on 4 vCPUs (AMD EPYC).", "r²SCAN single point, 5 runs (7 atoms): from 6 s (256 k-points, light settings) to 12 s (256 k-points, spin-polarised, light settings) on 4 vCPUs (AMD EPYC), summing to 50 s.", "r²SCAN relaxation (7 atoms, 256 k-points, 5 steps): 14 s on 4 vCPUs (AMD EPYC).", "r²SCAN single point with band energies (7 atoms, 7×7×7 k-mesh, bands at 150 k-points): 19 s on 4 vCPUs (AMD EPYC).", "Together these used 6.4 vCPU-minutes."]}}